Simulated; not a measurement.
{"property": "capture of carriers at a defect's level", "host": "α-quartz SiO₂", "formula": "SiO2", "space_group": "P3_221", "defect": "C on a site of Si next to Hf on a site of Si", "symbol": "C_Si–Hf_Si", "level": "(0/-1)", "method": "Every value is calculated by DFT, and not measured, in our plane-wave PAW DFT code. Each is under its method's name: the screened hybrid HSE06; DD-r²SCAN, which is r²SCAN with a share of 1/ε∞ = 0.417 of unscreened exact exchange; the middle-range hybrid HISS; or plain r²SCAN, whose gap is too narrow. The cell has 144 sites, on r²SCAN's lattice, with one mean-value k-point and smooth cutoffs centred on 510 eV (HSE06 and HISS) and 540 eV (DD-r²SCAN and r²SCAN). Each charge's start came from a search of many sites, shapes and spins in r²SCAN and HSE06, on an earlier build. HSE06 relaxed those starts. To find two states that a downhill path joins, one charge's structure is then given the other charge and relaxed. Each method relaxed both states at those spins, and followed each along the line through the minima, with closed shells kept unpolarised. Lower electronic states were searched for at both minima's structures, and not at the other points. The points take a looser SCF tolerance than the default, which moved a test's energy by under 0.2 meV. Where the carrier leaves its orbital on the defect, the difference of the two curves is extended as a straight line. Levels have Kumagai and Oba's correction (Phys. Rev. B 89, 195205), and count from that method's own band edges. The ions beyond the cell are added, as a second vibration that a point charge displaces, to the relaxation energies, Huang–Rhys factors, light, barriers and cross-sections. Cross-sections follow Alkauskas, Yan and Van de Walle (Phys. Rev. B 90, 075202), on each method's anharmonic curves. All take HSE06's electron–phonon coupling with the bands within 26 meV of the edge, uncorrected for the cell's charge, and a point charge's Sommerfeld factor at HSE06's harmonic mean mass. That analysis is by our own code. There is no spin–orbit coupling, dispersion term, vibrational entropy or narrowing of the gap by vibrations.", "lab_check": {"result": "This kind missed most of the marks that were set before it was compared with measurements. Only its levels passed. The figures are HSE06's, mostly for Si, Ge and GaN, and no gate oxide or silicon nitride was checked.", "levels": "Passed in HSE06 and DD-r²SCAN, and missed in the other two. 55 of 57 were found, and missed by 0.13 eV on average (10% of the gap), and by up to 0.67. DD-r²SCAN's missed by 0.13, HISS's by 0.18 and r²SCAN's by 0.28. Differences within a host missed by 0.14 eV, which is 90% of their mean size, though those over 0.2 eV had the right sign in 93% of pairs. The only three in oxides (Ga₂O₃ and ZnO) were all about 0.4 eV too shallow (34 to 71% of their depth). HSE06's gaps of GaN and AlN are 8% too narrow, and the other hybrids' 5 to 16% too wide. Oxides' gaps may be further off.", "relaxation_energies": "Missed. 20 were too large by 0.17 eV on average (53% of the measured mean), as an offset and not a factor, and the other hybrids' were larger still. In GaN about 0.07 eV of that comes from how the measured ones are defined. Changes within a host were good to 28%, and those over 0.1 eV had the right sign in 96% of pairs. Ten phonon energies were 37% too low, largely as they leave out the ions beyond the cell.", "light": "Missed. All 16 energies were too low, by 0.45 eV on average (17%; DD-r²SCAN's missed by 12% and HISS's by 11%) and by up to 1.3 in ZnO, though changes over 0.2 eV within a host all had the right sign. Ten widths in GaN were within 11% on average, but their order was unreliable.", "cross_sections": "Missed badly. 30 of 44 got a value. The 16 that release under three times their relaxation energy were off by a median factor of 10, and by up to 10⁵. The other 14 were off by a median factor of about 6,000, and by up to 10¹⁰ or more, nearly all too low, as were all 7 at attractive centres.", "barriers": "Missed. The cross-sections' own had a value for only 11, which missed by 0.02 eV on average, or as much as their size. Of the 16 classical barriers on the curves, 8 were under 0.1 eV, and the rest were 0.12 to 2.3 eV. So a high barrier or a small cross-section here doesn't show that the real capture is slow."}, "known_error": "A random sample, of 69 levels of 25 defects, was repeated in HSE06 in a cell about twice as large, at one k-point. In gaps over 2 eV the levels moved by 0.3% of the gap on average, the relaxation energies by 1.5% of their mean and the barriers by 5% of theirs. In narrower gaps those were 1.3%, 7% and 27%, the last mostly in a few cases. Cross-sections typically moved under twofold, but at worst by over 10⁵ (in Ge). By the later, fuller set of those repeats, about one in nine distances between the minima, and one in seven Huang–Rhys factors, moved by 10% or more. Searching 26 crossings in all coordinates changed their barriers by about 20% of their mean, and lowered 5 by over 0.1 eV. In a small cell, VASP's HSE06 repeated 172 sums of the two relaxation energies to 0.3% of their mean in the wider gaps, and to 0.5% in the narrower. In one more it ended in another electronic state, and was 55% higher. A barrier that rests on an extended curve is rough. Searching 61 defects again, with three times the random moves, found a lower state at 7 of their 183 stable charges (4%).", "definitions": "Q is the mass-weighted distance along the straight line from the higher charge's minimum (x = 0) to the lower's (x = 1). A charge's relaxation energy is its energy at the other's structure above its own minimum. Its phonon energy is from the cell's curvature along Q about that minimum, and its Huang–Rhys factor counts the phonons in its relaxation. A barrier on the curves is the least classical energy at which the two states meet, with the carrier at its band's edge. Tunnelling or a crossing off the line can make a real activation energy far lower, and a repulsive centre's field adds to it. Marcus's is (released − λ)²/4λ, for the mean relaxation energy λ, where the two are within twofold. A capture is inverted if it releases more than the final charge's relaxation energy. Light's energies are vertical ones, between the level and that band's edge. They're given where they lie in the gap and both charges keep the carrier on the defect, and don't show that it glows. A width is at half height, for a Gaussian. It takes one vibration along the line for all those in the cell, and so is narrower than they would give wherever soft and stiff ones both take part. A cross-section is for direct capture by many phonons alone, into one final structure, and is the coefficient over √(3kT/m), with the density-of-states mass. It leaves out capture through excited or hydrogen-like states, other vibrations, Auger capture and light, so a real one can be far larger. The carrier is taken to be in its band, though many oxides trap holes by themselves. A host's atom between the sites, with an empty site beside it, has sometimes just swung aside by about 1 Å, with its bonds whole. A small v is a vacancy.", "notes_with_values_in_HSE06_unless_they_name_another_method": ["Some of these results are doubtful; see the notes after them."], "band_gap_eV": {"HSE06": 7.82, "DD-r²SCAN": 10.58, "HISS": 8.97, "r²SCAN": 6.61}, "level_above_valence_band_eV": {"HSE06": 6.67, "DD-r²SCAN": 8.35, "HISS": 7.38, "r²SCAN": 5.71}, "distance_between_the_minima_u½Å": {"HSE06": 4.09, "DD-r²SCAN": 2.7, "HISS": 3.76, "r²SCAN": 4.08}, "longest_move_of_an_atom_Å": {"HSE06": 0.31, "DD-r²SCAN": 0.27, "HISS": 0.28, "r²SCAN": 0.3}, "part_of_each_relaxation_energy_from_ions_beyond_the_cell_eV": 0.33, "states": [{"charge": 0, "net_spin_μB": 0, "structure_in_HSE06": "One O lies between the sites, with 1 C at 1.24 Å, 1 Hf at 2.10 Å and 5 O at 2.17 to 2.72 Å. One C lies 0.94 Å from a 4-fold site of Si, with 3 O at 1.24 to 1.30 Å. One Hf lies 0.85 Å from a 4-fold site of Si, with 5 O at 1.92 to 2.19 Å. A 2-fold site of O is empty, 1.00 Å from the O, 1.98 Å from the C and 1.15 Å from the Hf.", "relaxation_energy_eV": {"HSE06": 2.59, "DD-r²SCAN": 2.6, "HISS": 2.69, "r²SCAN": 2.46}, "phonon_energy_meV": {"HSE06": 34, "DD-r²SCAN": 50, "HISS": 37, "r²SCAN": 33}, "Huang_Rhys_factor": {"HSE06": 70.0, "DD-r²SCAN": 48.0, "HISS": 66.0, "r²SCAN": 67.0}}, {"charge": -1, "net_spin_μB": 1, "structure_in_HSE06": "One O lies between the sites, with 1 C at 1.31 Å, 1 Hf at 2.06 Å, 4 O at 2.27 to 2.63 Å and 2 Si at 2.88 to 2.91 Å. One C lies 0.71 Å from a 4-fold site of Si, with 3 O at 1.31 to 1.37 Å and 1 Hf at 2.51 Å. One Hf lies about midway between a 4-fold site of Si and a 2-fold site of O, both empty, with 5 O at 1.96 to 2.19 Å and 1 C at 2.51 Å.", "relaxation_is_a_rough_one_from_an_extended_curve_in": "r²SCAN", "relaxation_energy_eV": {"HSE06": 1.6, "DD-r²SCAN": 1.74, "HISS": 1.67, "r²SCAN": 1.64}, "phonon_energy_meV": {"HSE06": 35, "DD-r²SCAN": 52, "HISS": 38, "r²SCAN": 35}, "Huang_Rhys_factor": {"HSE06": 38.0, "DD-r²SCAN": 30.0, "HISS": 38.0, "r²SCAN": 40.0}}], "electron_capture": {"reaction": "C_Si–Hf_Si(0) + e⁻ → C_Si–Hf_Si(-1)", "centre": "neutral", "energy_released_eV": {"HSE06": 1.15, "DD-r²SCAN": 2.24, "HISS": 1.59, "r²SCAN": 0.9}, "barrier_rests_on_an_extended_curve_in": "r²SCAN", "barrier_on_the_curves_eV": {"HSE06": 0.08, "HISS": 0.0}, "Marcus's_barrier_eV": {"HSE06": 0.1, "DD-r²SCAN": 0.0, "HISS": 0.04, "r²SCAN": 0.16}, "emitted_light_eV": {"DD-r²SCAN": 0.5}, "absorbed_light_that_frees_the_carrier_eV": {"HSE06": 3.74, "DD-r²SCAN": 4.84, "HISS": 4.28, "r²SCAN": 3.36}, "doubts_on_the_cross_section": "With the coupling at C_Si–Hf_Si(0) instead, HSE06 gives 3.4e-16 cm².", "direct_multiphonon_cross_section_at_300_K_cm²": {"HSE06": 6.5e-15, "DD-r²SCAN": 2.6e-15, "HISS": 4.1e-14, "r²SCAN": 5.3e-16}, "its_range_among_the_hybrids_in_decades": 1.2, "in_HSE06": {"coupling_eV_per_u½Å": 0.041, "coupling_taken_at": "C_Si–Hf_Si(-1)", "Sommerfeld_factor_at_300_K": 1.0, "coefficient_at_300_K_cm³_per_s": 1.1e-07, "cross_section_cm²": {"150 K": 7e-15, "450 K": 6.7e-15}, "its_activation_energy_near_300_K_eV": 0.0}}, "hole_capture": {"reaction": "C_Si–Hf_Si(-1) + h⁺ → C_Si–Hf_Si(0)", "centre": "attractive", "energy_released_eV": {"HSE06": 6.67, "DD-r²SCAN": 8.35, "HISS": 7.38, "r²SCAN": 5.71}, "barrier_on_the_curves_eV": {"HSE06": "over 2.5", "DD-r²SCAN": "over 2.5", "HISS": "over 2.5"}, "Marcus's_barrier_eV": {"HSE06": "over 2.5", "DD-r²SCAN": "over 2.5", "HISS": "over 2.5", "r²SCAN": 1.63}, "emitted_light_eV": {"HSE06": 4.08, "DD-r²SCAN": 5.74, "HISS": 4.7, "r²SCAN": 3.25}, "its_width_at_0_K_eV": {"HSE06": 0.8, "DD-r²SCAN": 0.92, "HISS": 0.84, "r²SCAN": 0.77}, "absorbed_light_that_frees_the_carrier_eV": {"DD-r²SCAN": 10.08}, "doubts_on_the_cross_section": "An attractive centre often captures much faster through its hydrogen-like states.", "direct_multiphonon_cross_section_at_300_K_cm²": {"HSE06": "under 1e-24", "DD-r²SCAN": "under 1e-24", "HISS": "under 1e-24", "r²SCAN": "under 1e-24"}, "in_HSE06": {"coupling_eV_per_u½Å": 0.006, "coupling_taken_at": "C_Si–Hf_Si(0)", "Sommerfeld_factor_at_300_K": 63.0}}, "agreement_between_methods": {"the_level_lies": {"in the gap's upper half": "HSE06, DD-r²SCAN, HISS and r²SCAN"}, "the_lower_barrier_on_the_curves_is": {"the electron's": "HSE06, DD-r²SCAN, HISS and r²SCAN"}, "the_electron's_capture_is": {"not inverted": "HSE06, HISS and r²SCAN", "inverted": "DD-r²SCAN"}, "the_hole's_capture_is": {"inverted": "HSE06, DD-r²SCAN, HISS and r²SCAN"}, "range_of_λ_among_the_hybrids_as_percent_of_its_mean": 4}, "atoms_in_HSE06": {"orbital_that_takes_the_carrier": "By Löwdin's projections at x = 0.5 and one k-point, which can make like atoms differ, it has 50% on C1 (mostly p), 13% on O1 (mostly p), 8% on O3 (mostly p), 7% on O2 (mostly p) and 7% on Hf1 (mostly d), and 0% on the half of the atoms that is furthest from the defect.", "bonds_and_near_distances_that_change_most_Å_from_0_to_-1": ["C1–Hf1 2.948 → 2.506", "O1–C1 1.239 → 1.313", "O2–C1 1.278 → 1.350", "O3–C1 1.296 → 1.368", "Si1–O3 1.713 → 1.642", "O6–Hf1 1.993 → 2.056"], "columns": "atom | place at x = 0, in Å from the defect's middle | move to x = 1, in Å | moments at x = 0 and 1, in μB | Bader charges likewise", "nearest_atoms": ["C1 | 0.43 0.83 1.17 | -0.02 -0.09 -0.28 | 0.00 0.44 | 2.47 1.77", "Hf1 | 0.06 -0.57 -1.40 | -0.01 0.09 0.13 | 0.00 0.10 | 2.79 2.76", "O1 | -0.20 -0.08 0.62 | -0.22 -0.18 0.10 | 0.00 0.16 | -1.31 -1.26", "O2 | -0.05 2.01 1.17 | -0.09 -0.04 -0.17 | 0.00 0.07 | -1.43 -1.46", "O3 | 1.56 0.58 1.75 | -0.06 -0.06 -0.07 | 0.00 0.09 | -1.40 -1.43", "O4 | 1.47 -1.53 -2.30 | -0.01 0.07 0.09 | 0.00 0.00 | -1.50 -1.52", "O5 | -1.32 -0.40 -2.73 | -0.02 0.09 0.09 | 0.00 0.00 | -1.50 -1.52", "O6 | -0.75 -2.27 -0.74 | 0.00 -0.06 -0.10 | 0.00 0.00 | -1.52 -1.55", "O7 | 1.23 1.28 -1.25 | 0.01 0.07 -0.24 | 0.00 0.06 | -1.58 -1.58", "Si1 | 2.09 -1.01 2.12 | -0.05 0.03 -0.02 | 0.00 0.01 | 3.34 3.34"]}, "curves_in_HSE06": {"columns": "x | Q in u½Å | the cell's energy in eV above its own minimum, of C_Si–Hf_Si(0) | of C_Si–Hf_Si(-1). Brackets mark a point that the curve leaves out, as one charge's electrons are changing their state there or before it, and a dash one that wasn't obtained.", "points": ["-1.03 | -4.23 | 2.608 | –", "-0.77 | -3.15 | 1.410 | –", "-0.51 | -2.09 | 0.609 | (2.044)", "-0.25 | -1.03 | 0.143 | (1.566)", "0.00 | 0.00 | 0.000 | 1.266", "0.25 | 1.02 | 0.140 | 0.898", "0.50 | 2.05 | 0.559 | 0.488", "0.75 | 3.07 | 1.261 | 0.142", "1.00 | 4.09 | 2.254 | 0.000", "1.26 | 5.14 | 3.570 | 0.181", "1.46 | 5.98 | 4.829 | 0.615", "1.68 | 6.90 | 6.382 | 1.410", "1.92 | 7.85 | 8.171 | 2.607"]}, "host_crystal": {"primitive_cell_Å": ["4.9192 0.0000 0.0000", "-2.4596 4.2602 0.0000", "0.0000 0.0000 5.4160"], "supercell_matrix": [[-2, 1, 0], [-2, -3, 0], [2, 1, 2]], "nearest_image_Å": 13, "means_over_directions_in_r²SCAN": {"optical_permittivity": 2.4, "static_permittivity": 4.5, "mean_longitudinal_optical_phonon_meV": 124}, "masses_of_one_band_and_valley_in_HSE06": {"electron": {"density_of_states": 0.49, "harmonic_mean": 0.49}, "hole": {"density_of_states": 4.2, "harmonic_mean": 3.0}}}, "notes_on_the_results": {"notes_with_values_in_HSE06_unless_they_name_another_method": ["This C_Si–Hf_Si(0) lies 0.26 eV above the lowest that was found at that charge, and so is metastable. The level between the two charges' lowest states is at 6.93 eV from the valence band's edge.", "C_Si–Hf_Si(-1) is never the lowest charge (a negative U), by at least 0.16 eV: 0 and -2 are equal at 6.76 eV from the valence band's edge.", "A level that involves a strongly relaxed state can depend on the cell. "]}, "run_times": ["HSE06 relaxation and search for lower electronic states in our DFT code, 4 runs (144 atoms): 18 to 34 s each on one H100.", "HSE06 in our DFT code: both charges' relaxations, the points of both curves, and the searches for lower electronic states (144 atoms): 128 s on one H100.", "HSE06 relaxation of the perfect supercell, and band edges in the primitive cell, in our DFT code (144 atoms): 15 s on one H200.", "HSE06 electron–phonon couplings with the band edges in our DFT code (144 atoms): 115 s on one H100.", "DD-r²SCAN in our DFT code: both charges' relaxations, the points of both curves, and the searches for lower electronic states (144 atoms): 233 s on one H100.", "DD-r²SCAN relaxation of the perfect supercell, and band edges in the primitive cell, in our DFT code (144 atoms): 14 s on one H200.", "HISS in our DFT code: both charges' relaxations, the points of both curves, and the searches for lower electronic states (144 atoms): 182 s on one H100.", "HISS relaxation of the perfect supercell, and band edges in the primitive cell, in our DFT code (144 atoms): 24 s on one H200.", "r²SCAN in our DFT code: both charges' relaxations, the points of both curves, and the searches for lower electronic states (144 atoms): 612 s on 32 vCPUs (AMD EPYC 9755).", "r²SCAN relaxation of the perfect supercell, and band edges in the primitive cell, in our DFT code (144 atoms): 10 s on 32 vCPUs (AMD EPYC)."]}